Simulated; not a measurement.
{"formula": "LaTa4N6", "space_group": "Cmcm", "property": "relaxed structure and formation energy", "method": {"name": "r²SCAN", "program": "dft", "known_error": "On compounds other than oxides and halides in our tests, it missed measured formation enthalpies by 0.06 eV per atom and volumes by 1.6% on average. Its competing phases and elements may have used any of our builds. Put on one zero, their energies agreed within 0.13 meV per atom in nine of ten, but about one magnetic run in fifty ended in another state."}, "notes": ["A learned potential took the relaxation's first steps, and DFT finished it. No distortion of lower symmetry was looked for, except any that an order of spins or orbitals brings, so the crystal may be unstable against one.", "The values with spin–orbit coupling rest on a further run, with no atom moved. All the others leave it out.", "The hull is built from a list of measured and predicted phases of these elements, in the same method. Most of those were relaxed by a learned potential and then loosely by DFT, which in a few left the potential's cell as it was.", "In our tests the cohesive energies of 22 transition metals missed by 0.4 eV per atom on average, and a compound carries its elements' errors in proportion.", "The states at the Fermi level are averaged over about 0.1 eV.", "A label such as Ta1 counts that element's sites, in the structure's order.", "The formation energy is relative to double hcp La, bcc Ta and N₂ molecules.", "Our list of phases has no other structure of this formula, so none was compared."], "structure": {"cell": {"a": 3.164, "b": 10.318, "c": 15.816}, "sites": [["La", "4c", 0, 0.1528, 0.25], ["Ta", "8f", 0, 0.1035, 0.6283], ["Ta", "8f", 0, 0.3519, 0.5418], ["N", "4a", 0, 0, 0], ["N", "4c", 0, 0.8461, 0.25], ["N", "8f", 0, 0.265, 0.0925], ["N", "8f", 0, 0.4684, 0.6507]], "relaxed_in": "r²SCAN", "before_relaxation": {"source": "a calculated one from the Alexandria database", "space_group": "Cmcm", "cell": {"a": 3.178, "b": 10.391, "c": 15.855}, "sites": [["La", "4c", 0, 0.1534, 0.25], ["Ta", "8f", 0, 0.1034, 0.628], ["Ta", "8f", 0, 0.3537, 0.5421], ["N", "4a", 0, 0, 0], ["N", "4c", 0, 0.8441, 0.25], ["N", "8f", 0, 0.2633, 0.0924], ["N", "8f", 0, 0.4691, 0.6517]]}}, "values": {"formation_energy_eV_per_atom": -1.355, "energy_above_hull_meV_per_atom": 78, "cohesive_energy_eV_per_atom": 7.22, "band_gap_eV": 0.0, "states_at_fermi_level_per_eV_per_atom": 0.19, "unenhanced_sommerfeld_coefficient_mJ_per_K2_per_mol_of_atoms": 0.44, "density_g_per_cm3": 12.18, "volume_Å3_per_atom": 11.74, "magnetic_order": "none", "formation_energy_with_spin_orbit_eV_per_atom": -1.348, "band_gap_with_spin_orbit_eV": 0.0, "states_at_fermi_level_with_spin_orbit_per_eV_per_atom": 0.18, "dimensions_of_bonding": 3, "is_polar": false, "nearest_neighbours_Å": {"Ta–N": 1.99, "La–N": 2.55}, "neighbours": {"La": "8 N (2 at 2.55, 4 at 2.56 and 2 at 2.75 Å), 2 La at 3.16 Å and 10 Ta (2 at 3.27, 4 at 3.54 and 4 at 3.65 Å) [1 more N at 3.16 Å]", "Ta1": "6 N at 1.99 to 2.29 Å, 7 Ta at 2.91 to 3.33 Å and 3 La (1 at 3.27 and 2 at 3.54 Å) [TaN₆ octahedron, uneven bonds, angles 81 to 95°]", "Ta2": "6 N at 2.10 to 2.31 Å, 10 Ta at 2.91 to 3.33 Å and 2 La at 3.65 Å [TaN₆ octahedron, angles 82 to 97°]", "N1": "6 Ta (2 at 2.29 and 4 at 2.30 Å)", "N2": "2 Ta at 1.99 Å (150° apart) and 2 La at 2.55 Å", "N3": "5 Ta (2 at 2.15, 2 at 2.16 and 1 at 2.31 Å) and 1 La at 2.75 Å", "N4": "3 Ta (1 at 2.10 and 2 at 2.14 Å) and 2 La at 2.56 Å"}, "lowest_mixture_of_other_formulas": [{"formula": "TaN", "space_group": "P-62m", "share_of_atoms": 0.424, "formation_energy_eV_per_atom": -1.359, "structure_is_from": "the Materials Project"}, {"formula": "La3Ta2N6", "space_group": "I4/mmm", "share_of_atoms": 0.333, "formation_energy_eV_per_atom": -1.643, "structure_is_from": "the Materials Project"}, {"formula": "Ta3N5", "space_group": "Cmcm", "share_of_atoms": 0.242, "formation_energy_eV_per_atom": -1.274, "structure_is_from": "the Materials Project"}], "energy_above_that_mixture_meV_per_atom": 78}, "notes_on_the_results": {"notes": ["Through its 8 N, La shares faces with 2 La, edges with 10 Ta, and corners with 6 Ta. Through its 6 N, Ta1 shares edges with 3 La and 7 Ta, and corners with 2 La and 4 Ta (Ta–N–Ta 150 to 180°). Through its 6 N, Ta2 shares edges with 2 La and 10 Ta, and corners with 1 La and 4 Ta (Ta–N–Ta 173 to 180°).", "No lower state came from starting with parallel spins."]}, "run_times": {"relaxation_and_ground_state": ["The learned potential PET-MAD, first guess at the structure, which DFT may not use (22 atoms): 14 s on 4 vCPUs (AMD EPYC).", "r²SCAN single point, 2 runs (22 atoms): 13 s (40 k-points, spin-polarised) and 15 s (160 k-points, light settings) on 4 vCPUs (AMD EPYC).", "r²SCAN single point, 3 runs (22 atoms): from 10 s (160 k-points, spin-polarised, light settings) to 14 s (384 k-points) on 16 vCPUs (AMD EPYC), summing to 35 s.", "r²SCAN relaxation (22 atoms, 160 k-points, 11 steps): 34 s on 16 vCPUs (AMD EPYC).", "r²SCAN single point with band energies (22 atoms, 216 k-points, bands at 188 k-points): 23 s on 16 vCPUs (AMD EPYC).", "r²SCAN single point with density of states (22 atoms, 96 k-points, 768-point k-mesh for the density of states): 15 s on 16 vCPUs (AMD EPYC).", "r²SCAN+SOC single point with density of states (22 atoms, 96 k-points, 768-point k-mesh for the density of states): 38 s on 16 vCPUs (AMD EPYC).", "Together these used 41 vCPU-minutes."]}}